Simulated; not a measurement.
{"formula": "Cu6Sn5", "space_group": "C2/c", "property": "the elastic constants, and the bulk, shear and Young's moduli, in a hybrid", "method": {"name": "small strains in a hybrid, starting from the crystal as relaxed in r²SCAN0", "program": "dft", "run_in": "r²SCAN0", "as_run": ["The DFT code strained the relaxed crystal in r²SCAN0. Its stresses are corrected for a coarse k-mesh by runs of r²SCAN. r²SCAN has next to no gap there, so a second coarse mesh checks that correction. With unscreened exchange a metal's shear constants may be further off."], "in_general": "The crystal is strained slightly along each independent direction, in the hybrid that relaxed it and its own magnetic order. Each cell's atoms are relaxed on a coarse k-mesh, and r²SCAN's change of stress on a fine one corrects for that, except in a magnetic or correlated insulator, or where a strain nearly closes r²SCAN's gap. The moduli are Hill's means at 0 K. The DFT code relaxes the crystal and each strained cell's atoms, and gives the stresses. Our own scripts combine them and fit the constants.", "caveats": ["Those differ slightly, which adds to the error of any difference between the runs, and can by itself fail a check."]}, "notes": ["The DFT code strained the relaxed crystal in r²SCAN0. Its stresses are corrected for a coarse k-mesh by runs of r²SCAN. r²SCAN has next to no gap there, so a second coarse mesh checks that correction. With unscreened exchange a metal's shear constants may be further off."], "values": {"bulk_modulus_in_GPa": 95, "shear_modulus_in_GPa": 56, "Young's_modulus_in_GPa": 139}, "structure": {"cell": {"a": 10.986, "b": 7.231, "c": 9.816, "beta": 98.81}, "sites": [["Cu", "4a", 0, 0, 0], ["Cu", "4e", 0, 0.1612, 0.25], ["Cu", "8f", 0.1001, 0.4748, 0.2013], ["Cu", "8f", 0.1941, 0.0038, 0.8907], ["Sn", "4e", 0, 0.8011, 0.25], ["Sn", "8f", 0.1091, 0.3371, 0.4703], ["Sn", "8f", 0.2155, 0.1545, 0.1425]], "relaxed_in": "r²SCAN0", "starting_structure": "a measured one from the Crystallography Open Database"}, "notes_on_the_results": {"notes": ["Elastic constants in GPa (atoms relaxed under strains of about 2%, x along a and y in the plane of a and b): C₁₁ = 170, C₁₂ = 60.0, C₁₃ = 54.5, C₂₂ = 176, C₂₃ = 57.7, C₃₃ = 162, C₄₄ = 55.3, C₅₅ = 55.0, C₆₆ = 57.8, C₁₅ = −11.5, C₂₅ = 7.4, C₃₅ = 4.3, C₄₆ = −1.9.", "A polycrystal, by Hill's mean: bulk modulus 94.6 GPa, shear modulus 55.6 GPa, Young's modulus 139 GPa, Poisson's ratio 0.25.", "With 18 k-points on the coarse mesh in place of 16, the bulk and shear moduli are 95.4 and 50.7 GPa, and single strains' stiffnesses move by up to 28%.", "Held at r²SCAN0's lattice and not its own, and with its atoms relaxed, r²SCAN gives a bulk modulus of 97.7 GPa and a shear modulus of 43.6 GPa."], "on_the_method": {"caveats": ["With 18 k-points on the coarse mesh in place of 16, the bulk and shear moduli are 95.4 and 50.7 GPa, and single strains' stiffnesses move by up to 28%."]}}, "run_times": {"this_calculation": ["r²SCAN relaxation in a fixed cell for the elastic constants, 9 runs (22 atoms, 384 k-points): from 3.5 min to 9.7 min (both of those: 5 steps) on 16 vCPUs, summing to 59 min.", "r²SCAN0 relaxation in a fixed cell for the elastic constants, 8 runs (22 atoms, 16 k-points): from 6.9 min (4 steps) to 20 min (5 steps) on 16 vCPUs, summing to 1.7 h.", "r²SCAN single point for the elastic constants, 16 runs (22 atoms): from 14 s to 19 s (both of those: 16 k-points) on 4 vCPUs (AMD EPYC), summing to 4.3 min.", "r²SCAN single point for the elastic constants, 8 runs (22 atoms, 384 k-points): 43 s to 2.0 min each on 16 vCPUs, summing to 10 min.", "r²SCAN0 single point for the elastic constants, 8 runs (22 atoms, 18 k-points): 1.9 to 5.0 min each on 16 vCPUs, summing to 24 min.", "Together these used 53 vCPU-hours."]}}